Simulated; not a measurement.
{"formula": "Y2O3", "space_group": "Ia-3", "property": "dielectric response", "method": {"name": "r²SCAN perturbation theory, at 0 K", "program": "our DFT code", "known_error": "In our tests against measurements, in r²SCAN, electronic permittivities of main-group and closed-shell compounds were typically 4% too high (65 crystals), and static ones under 20 were 4% off (85, mostly measured at room temperature)."}, "notes": ["The indices and the reflectance, at normal incidence, hold well below the gap and above the vibrations, and the polarisability is by Clausius and Mossotti's relation.", "Tensors have x along a and y in the plane of a and b, and a Born tensor is that of the atom at its site's listed position, with a row for each direction of the field. An element's sites are numbered in the structure's order.", "The listed frequencies are harmonic, at Γ and transverse, with each degenerate set given once. Stability away from Γ wasn't calculated.", "The remaining notes are on the crystal's structure and ground state.", "The gap in r²SCAN is typically 20 to 30% too narrow, by our tests."], "caution": "The crystal's structure or ground state is in some doubt; see the notes after the results.", "structure": {"cell": {"a": 10.61}, "sites": [["Y", "8a", 0, 0, 0], ["Y", "24d", 0.2825, 0, 0.25], ["O", "48e", 0.0983, 0.1408, 0.6299]], "relaxed_in": "r²SCAN", "starting_structure": "a measured one from the Crystallography Open Database"}, "values": {"static_permittivity": 12.8, "electronic_permittivity": 3.75, "ionic_permittivity": 9.02, "refractive_index": 1.94, "principal_refractive_indices": [1.936, 1.936, 1.936], "birefringence": 0.0, "reflectance_below_the_gap": 0.102, "electronic_polarisability_Å3_per_formula_unit": 8.52, "static_permittivity_tensor": [[12.8, 0, 0], [0, 12.8, 0], [0, 0, 12.8]], "electronic_permittivity_tensor": [[3.75, 0, 0], [0, 3.75, 0], [0, 0, 3.75]], "born_charges_e": [{"site": "Y1", "mean": 3.77, "tensor": [[3.77, -0.46, -0.42], [-0.42, 3.77, -0.46], [-0.46, -0.42, 3.77]]}, {"site": "Y2", "mean": 3.62, "tensor": [[3.48, 0, 0], [0, 3.53, 0.34], [0, 0.38, 3.85]]}, {"site": "O", "mean": -2.44, "tensor": [[-2.34, 0.02, 0.22], [0.05, -2.29, -0.26], [0.18, -0.17, -2.68]]}], "infrared_active_frequencies_cm-1": [118, 154, 168, 178, 193, 237, 291, 297, 316, 326, 347, 360, 408, 451, 478, 556], "permittivity_that_each_adds": [0.03, 0.0, 0.04, 0.09, 0.0, 0.17, 3.59, 0.0, 0.9, 1.28, 0.0, 2.71, 0.06, 0.04, 0.01, 0.1], "other_optical_frequencies_cm-1": [111, 129, 129, 136, 158, 181, 194, 229, 233, 238, 241, 308, 313, 319, 326, 346, 353, 356, 375, 378, 390, 394, 421, 432, 436, 462, 511, 529, 562, 568, 584, 592], "highest_polar_longitudinal_frequency_cm-1": 620}, "measured": ["The measured highest Raman-active phonon that isn't an LO mode is 592 cm⁻¹, at room temperature, by Raman scattering, on a powder (Abrashev et al., Journal of Applied Physics, 2014).", "The measured refractive index is about 1.89, for light of 1,060 nm, at room temperature, on a polycrystal (quoted by Kaminskii et al., Laser Physics Letters, 2008).", "A measured frequency includes anharmonicity, which a harmonic one leaves out, and a mode that the measurement doesn't see can lie higher.", "An index that is measured with visible or near-infrared light lies above its long-wavelength limit, and the more so the nearer the light is to the gap.", "Measured: electronic permittivity 3.72 (square of refractive index).", "Measured: electronic permittivity 3.64.", "Measured: refractive index 1.92 (at 589 nm).", "Measured: refractive index 1.9 (infrared).", "Measured: static permittivity 15 (approximate value).", "Measured: static permittivity 15 (cubic).", "Measured: static permittivity 15 (gate dielectric)."], "ground_state": {"method": "r²SCAN", "program": "our DFT code", "energy_above_hull_meV_per_atom": 0, "magnetic_order": "none"}, "notes_on_the_results": {"notes": ["Of the 9.02 that the ions add to the mean permittivity, 3.59 comes from the vibration at 291 cm⁻¹ (kinetic energy 81% O and 19% Y), 2.71 from that at 360 cm⁻¹ (88% O and 12% Y) and 1.28 from that at 326 cm⁻¹ (89% O and 11% Y). The lowest vibration that adds 0.1 or more is at 237 cm⁻¹ (82% Y and 18% O), and adds 0.17. The polar vibrations' mean frequency, weighted by what each adds and taken over inverse squares, is 313 cm⁻¹.", "The lowest optical vibration's kinetic energy is 93% Y, and the highest one's 95% O.", "The structure's symmetry forbids piezoelectricity.", "The remaining notes are on the crystal's structure and ground state.", "Only estimates put some other structures of this formula higher, so one may still be lower. They rest partly on a stored DFT result in ABINIT's r²SCAN, shifted by a fit to the scale of our DFT code's r²SCAN, and partly on structures that a learned potential relaxed, and DFT didn't."]}, "run_times": {"this_property": ["Our DFT code, r²SCAN DFPT Γ-point phonons, permittivity and Born charges with their ground state (40 atoms, 3×3×3 k-mesh): 8.2 min on 16 vCPUs (AMD EPYC)."]}}